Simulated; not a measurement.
{"formula": "Nb2GeSiSb2", "space_group": "P-4m2", "property": "Bader charges", "method": {"name": "r²SCAN, with Bader's analysis of the density", "program": "our DFT code", "known_error": "In our tests on over 100 crystals, our DFT code's and VASP's mean charges of an element differed by 0.01 e in the median, and by about 0.3 e at most, in perchlorates, where our DFT code's match a calculation with all the electrons."}, "notes": ["A Bader charge is not an oxidation state: in a salt it's usually smaller, and in an alloy it also counts how the atoms share the space.", "Our own script averages the atoms' charges, and gives any maximum of the density on a bond between two like atoms of a non-metal or metalloid to those atoms.", "Electrons between the atoms, as in an electride, count as an atom's unless the density has a maximum there.", "The values leave out spin–orbit coupling."], "values": {"mean_charges_e": {"Nb": 0.94, "Ge": -0.51, "Si": -0.35, "Sb": -0.51}, "mean_basin_volumes_Å3": {"Nb": 15.0, "Ge": 17.6, "Si": 16.7, "Sb": 23.9}}, "structure": {"cell": {"a": 3.692, "c": 8.228}, "sites": [["Nb", "2g", 0, 0.5, 0.2422], ["Ge", "1a", 0, 0, 0], ["Si", "1b", 0.5, 0.5, 0], ["Sb", "2g", 0, 0.5, 0.6149]], "relaxed_in": "r²SCAN", "starting_structure": "a calculated one from the Open Quantum Materials Database"}, "ground_state": {"method": "r²SCAN", "program": "our DFT code", "energy_above_hull_meV_per_atom": 6, "magnetic_order": "none"}, "run_times": {"this_property": ["Our DFT code, r²SCAN single point with Bader charges (6 atoms, 768 k-points): 22 s on 4 vCPUs (AMD EPYC)."]}}